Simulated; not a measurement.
{"formula": "Cu2FeTi3S8", "space_group": "R-3m", "property": "plasma frequency and Fermi velocity", "method": {"name": "r²SCAN", "program": "The DFT code and BoltzTraP2 26.3.1", "known_error": "In our tests on 28 metals, its plasma frequencies missed the measured ones by 13% in the median and were mostly too high, most of all in the magnets Fe and FeSn, at 1.7 and 2.6 times the measured."}, "notes": ["BoltzTraP2 interpolated the bands from 336 irreducible k-points. The sums over the Fermi surface are at 300 K, without spin–orbit coupling, averaged over magnetic domains. The plasma frequency is Drude's, unscreened. All electrons are taken to have one mean free path λ, which isn't calculated. Correlations that make electrons heavier are left out.", "These are the figures of the magnetic order that is given, and can change much with that order.", "The remaining notes are on the crystal's structure and ground state.", "Without a U, r²SCAN can turn an insulating sulfide or selenide with moments into a metal, as r²SCAN did GaV₄S₈ in our tests, though most such metals had no gap in HSE06 either.", "r²SCAN can give a metal moments that are too large, or that the real one lacks, and can choose the wrong order."], "caution": "The crystal's structure or ground state is in some doubt; see the notes after the results.", "structure": {"cell": {"a": 7.035, "c": 17.372}, "sites": [["Cu", "6c", 0, 0, 0.3765], ["Fe", "3a", 0, 0, 0], ["Ti", "9d", 0.5, 0, 0.5], ["S", "6c", 0, 0, 0.2462], ["S", "18h", 0.1596, 0.8404, 0.0861]], "relaxed_in": "r²SCAN", "starting_structure": "a calculated one from the Materials Project"}, "values": {"plasma_frequency_eV": 1.39, "rms_fermi_velocity_1e5_m_per_s": 1.75, "resistivity_times_mean_free_path_1e-16_ohm_m2": 47.3, "lowest_plasma_frequency_eV": 1.39, "highest_plasma_frequency_eV": 1.41, "resistivity_times_mean_free_path_along_best_axis_1e-16_ohm_m2": 43.3, "resistivity_times_mean_free_path_along_worst_axis_1e-16_ohm_m2": 49.5}, "ground_state": {"method": "r²SCAN", "program": "dft", "energy_above_hull_meV_per_atom": 16, "magnetic_order": "antiferromagnetic"}, "notes_on_the_results": {"notes": ["The plasma frequency is 1.39 eV in the ab plane and 1.41 along c, with a root mean square of 1.39. On their own k-mesh, these sums have 0.43 states per eV and atom at the Fermi level.", "The resistivity times λ is 49.5 × 10⁻¹⁶ Ω m² in the ab plane and 43.3 along c, with a harmonic mean of 47.3.", "The remaining notes are on the crystal's structure and ground state.", "In its magnetic order, a distortion strains the crystal by up to 0.3% and shifts atoms by up to 0.01 Å, which is averaged out in the structure that is given."]}, "run_times": {"this_property": ["r²SCAN single point with band energies, 5 runs (28 atoms, 216 k-points, spin-polarised): from 2.0 min (bands at 48 k-points) to 3.3 min (bands at 320 k-points) on 16 vCPUs (AMD EPYC), summing to 14 min.", "BoltzTraP2, band interpolation and Boltzmann transport, 3 runs (28 atoms, 16 bands): from 3 s (48 irreducible k-points) to 4 s (336 irreducible k-points) on 4 vCPUs (AMD EPYC), summing to 10 s.", "Together these used 3.7 vCPU-hours."]}}